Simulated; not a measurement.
{"property": "XPS core-level shifts at a defect", "host": "zinc-blende GaP", "formula": "GaP", "space_group": "F-43m", "defect": "Si on a site of Ga next to a vacancy of P", "symbol": "Si_Ga–v_P(0)", "charge": 0, "series": ["Core-level shifts of Si in zinc-blende GaP", "Core-level shifts of the host's atoms around a guest on a site of Ga next to a vacancy of P in zinc-blende GaP"], "method": "Every value is calculated by DFT, and not measured, in the plane-wave PAW program VASP 6.6.1. The cell has 216 sites, on a lattice from r²SCAN in our DFT code, with one mean-value k-point, a cutoff of 410 eV, a finer grid for the density than usual and the PAW files Ga_GW, P_GW and Si_GW. The Ga that gets a hole has Ga_d_GW instead, whose d shell is in the valence, both with the hole and without, but not in the relaxation or the table of atoms. The start is the lowest state of this charge in an earlier search of many sites, shapes and spins, in r²SCAN and HSE06. Its relaxation is in the meta-GGA r²SCAN, as a closed shell. That state's bonds, charges and core levels are used to choose at most three atoms, within 5.5 Å of the defect. On that structure, r²SCAN, the screened hybrid HSE06 and the GGA PBEsol give each one's binding energy as the difference of two total energies (ΔSCF), without and with a whole core hole. Its electron leaves the cell, the valence electrons relax, and the atoms and the other core electrons are held. The hole has no spin, and there is no spin–orbit coupling. Such an energy holds a constant of the PAW file, so only its shift is given, from a reference in the same supercell. Our own code aligns each cell with the perfect one by its far atoms' core levels, and takes out the potential of a charged defect's images, as Kumagai and Oba's point charges (Phys. Rev. B 89, 195205) in the crystal's calculated static permittivity. Bader charges are from critic2, with the smooth valence density summed in the whole density's basins, so they can differ from all-electron ones. The warm-ups start from neutral atoms' density, which in a charged cell draws a harmless warning from VASP's mixer (BRMIX).", "definitions": "A positive shift is to a higher binding energy. It's that between two peaks of one sample, with one Fermi level, in the limit of few defects. A defect that moves the Fermi level also moves all the peaks together, which isn't counted. A charged defect's own potential is counted, with no screening by free carriers or by a nearby defect of the other sign. The initial-state part is from the Kohn–Sham core level in the ground state, and the screening part is the rest, which is negative where the electrons screen the hole better than at the reference. The final state is the one that an SCF with a closed shell reached, and there are no satellites, widths or intensities. Few atoms lie beside a dilute defect, so a shift doesn't show that its peak could be seen. A small v is a vacancy.", "lab_check": "This method missed its lab check, whose mark was a mean miss of 25%. On 36 shifts of a host's atom with one or two known bonds changed, r²SCAN's mean miss was 0.63 eV, or 56% of the measured shifts' mean size (59% in HSE06 and 52% in PBEsol). Of the 34 that were measured at 0.3 eV or more, it gave 33 the right sign and 1 almost no shift, but it gave the smaller shift of Si–H in silicon the wrong sign. All are lines of O, C, Si, Ge or As, so no metal's line was checked, and none was measured at a lone defect in a bulk crystal. They are of the same bond at a surface, at an interface or in a film, where its strain, screening and charge differ. Our shift was too large in 13 of the 14 where our defect was charged (mostly O–H), and too small in 15 of the 22 where it was neutral. On 6 shifts between two forms of a guest, mostly in heavily doped or implanted samples, r²SCAN's mean miss was 2.55 eV (89%), with every sign right. Most of that miss is from two shifts in SiO₂ between forms of opposite charge, which it made about 2.5 times too large.", "known_error": "In our tests in r²SCAN, a cell about twice as large moved 35 shifts at 16 charged defects by a mean 0.02 eV (1.5% of their mean size) and at most 0.08, and 12 shifts at 6 neutral ones by a mean 0.04 eV (6%) and at most 0.15, at a deep defect in silicon. A cutoff of 600 eV with harder PAW files for the light elements moved 20 shifts by a mean 0.01 eV (0.7%). Like atoms' core levels in the perfect cells differ by up to 0.04 eV, and mostly by under 0.01, so a shift of under 0.1 eV means little. Searching 61 defects again, with three times the random moves, found a lower state at 7 of their 183 stable charges (4%).", "notes": ["Any electrons in the empty site are counted in its neighbours' Bader charges, and can be shared out unevenly among like atoms, so only their sum is reliable.", "With one k-point, atoms that should be alike beside a deep defect in silicon can differ in their places and shifts, and the most shifted of them is the one given. This host has shown the same error.", "In our tests on a few gas molecules, the frozen core of this PAW file for Si made Si 2p shifts about 10% larger than all-electron ΔSCF's in PySCF with bonds to F or Cl, and about 20% with bonds to O.", "In our tests on a few gas molecules, the frozen core of this PAW file for P made P 2p shifts about 8% larger than all-electron ΔSCF's in PySCF."], "lines": [{"line": "Si 2p", "atom": "Si1", "which": "the defect's own Si", "neighbours_in_r²SCAN": "3 P at 2.32 to 2.35 Å", "Bader_charge_in_r²SCAN_e": 1.02, "against": "the line of Si_Ga(+1) in the same crystal", "shift_eV": {"r²SCAN": -1.76, "HSE06": -1.76, "PBEsol": -1.55}, "agreement_between_methods": "The three methods agree on the sign. They span 0.21 eV, or 12% of their mean size.", "parts_in_r²SCAN_eV": {"initial_state": -1.72, "screening": -0.04}, "alignment_and_images_included_in_r²SCAN_eV": -0.26, "reference_sites_in_r²SCAN": [{"neighbours": "4 P at 2.28 Å", "Bader_charge_e": 1.95}]}, {"line": "P 2p", "atom": "P5", "which": "the P whose bonds the defect changes most, or one of several such, which is on or near a site of its own, 2.3 Å from the nearest part of the defect", "neighbours_in_r²SCAN": "1 Si at 2.32 Å and 3 Ga at 2.36 to 2.38 Å", "Bader_charge_in_r²SCAN_e": -0.97, "against": "the line of P in the perfect crystal", "shift_eV": {"r²SCAN": 0.07, "HSE06": 0.06, "PBEsol": 0.06}, "agreement_between_methods": "The three methods agree that it's within 0.1 eV of zero. They span 0.01 eV.", "parts_in_r²SCAN_eV": {"initial_state": 0.1, "screening": -0.03}, "alignment_and_images_included_in_r²SCAN_eV": -0.05, "reference_sites_in_r²SCAN": [{"neighbours": "4 Ga at 2.36 Å", "Bader_charge_e": -0.8}]}, {"line": "Ga 2p", "atom": "Ga2", "which": "the Ga whose bonds the defect changes most, or one of several such, which is on or near a site of its own, 1.9 Å from the nearest part of the defect", "neighbours_in_r²SCAN": "3 P at 2.40 to 2.55 Å and 1 Ga at 2.77 Å", "Bader_charge_in_r²SCAN_e": 0.56, "against": "the line of Ga in the perfect crystal", "shift_eV": {"r²SCAN": -0.33, "HSE06": -0.28, "PBEsol": -0.3}, "agreement_between_methods": "The three methods agree on the sign. They span 0.05 eV, or 16% of their mean size.", "parts_in_r²SCAN_eV": {"initial_state": -0.18, "screening": -0.15}, "alignment_and_images_included_in_r²SCAN_eV": -0.05, "reference_sites_in_r²SCAN": [{"neighbours": "4 P at 2.36 Å", "Bader_charge_e": 0.8}]}], "structure_in_r²SCAN": {"shape": "One Si lies on a 4-fold site of Ga, with 3 P at 2.32 to 2.35 Å. A 4-fold site of P is empty, 2.18 Å from the Si. Of the host's other atoms, these have drawn together: Ga–Ga from 3.86 to 2.77 Å.", "largest_force_eV_per_Å": 0.02, "triplet_above_the_closed_shell_at_this_structure_and_k_point_eV": 1.07, "references": {"Si_Ga(+1)": "One Si lies on a 4-fold site of Ga, with 4 P at 2.28 Å."}, "primitive_cell_Å": ["2.7260 -2.7260 0.0000", "-2.7260 0.0000 -2.7260", "2.7260 2.7260 0.0000"], "supercell_matrix": [[-3, -6, -3], [-3, 0, 3], [-3, 0, -3]], "nearest_image_Å": 16.4}, "run_times": ["r²SCAN relaxation in VASP, with core levels and a triplet's single point, 2 runs (215 to 216 atoms): 640 to 1,314 s each on 16 vCPUs (AMD EPYC).", "r²SCAN relaxation of the perfect cell in VASP, with core levels (216 atoms): 505 s on 16 vCPUs (AMD EPYC).", "r²SCAN single point in VASP, and its Bader charges in critic2, 3 runs (215 to 216 atoms): 823 to 897 s each on 16 vCPUs (AMD EPYC, Intel Xeon).", "r²SCAN single points without a core hole and with each, in VASP, from a semilocal warm-up, 5 runs (215 to 216 atoms): 912 to 1,173 s each on 16 vCPUs (AMD EPYC, Intel Xeon).", "HSE06 single point without a core hole, in VASP, from a semilocal warm-up, 5 runs (215 to 216 atoms): 1,458 to 2,144 s each on 16 vCPUs (AMD EPYC).", "HSE06 single point with a core hole, in VASP, from a semilocal warm-up, 6 runs (215 to 216 atoms): 1,297 to 2,580 s each on 16 vCPUs (AMD EPYC, Intel Xeon).", "PBEsol single points without a core hole and with each, in VASP, from a semilocal warm-up, 5 runs (215 to 216 atoms): 366 to 686 s each on 16 vCPUs (AMD EPYC, Intel Xeon).", "PBEsol single point without a core hole, in VASP, from a semilocal warm-up (216 atoms): 176 s on 16 vCPUs (Intel Xeon)."]}